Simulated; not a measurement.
{"title": "Selective deposition: binding and first reactions of SiMe₃(NHSiMe₃) [hexamethyldisilazane] on amorphous Al₂O₃ with 7.2 OH per nm²", "notation": "A star marks what is bound to the surface. Me is methyl, NHSiMe₃ is trimethylsilylamido and hmds is bis(trimethylsilyl)amido.", "series": [{"series": "Selective deposition: SiMe₃(NHSiMe₃) [hexamethyldisilazane] on each surface", "what_changes": "the surface"}, {"series": "Selective deposition: each inhibitor on amorphous Al₂O₃ with 7.2 OH per nm²", "what_changes": "the inhibitor"}], "method": {"slab": "The slab was cut from a glass that the learned potential PET-MAD-S 1.6 quenched from the melt, and that r²SCAN+rVV10 relaxed to zero stress. Its lower part is held, and carries three split water molecules. That potential placed the water, and annealed the slab, and r²SCAN+rVV10 then chose among several forms. For this record DFT relaxed all but the 52 held atoms of the slab's 111 (Al₃₆H₁₄O₆₁), in a periodic cell of 10.36 by 10.70 Å at 90° (1.11 nm²) that is 35 Å high.", "dft": "Plane-wave PAW DFT, with a cutoff of 540 eV (around which the plane waves fade out), the Γ point alone, Gaussian smearing of 0.01 eV and a dipole correction. Each gas is one molecule in a box, at the same cutoff. Structures were converged on r²SCAN+rVV10's own forces, to 0.03 eV/Å unless a doubt says otherwise, by our optimiser, in which a learned potential only chooses the next point. Each energy is then a single point with a search for lower electronic states, magnetic ones included. The values in HSE06-D3(BJ), optB88-vdW, rev-vdW-DF2 and ωB97M-V are such single points on r²SCAN+rVV10's structures, and not those methods' own minima or saddles.", "search_for_poses": "Poses of the whole molecule were proposed by the learned potential PET-MAD-S 1.6.0 and another learned potential, from 240 starts and by brief heating. DFT relaxed 7 of the lowest. The bound state is the lowest that stayed whole, of those and of the reactions' own starts, and a lower one may exist.", "search_for_reactions": "The sorts of reaction were chosen by rule, from the molecule's groups and the face's sites. Each was searched with the potential PET-MAD (PET-MAD-S 1.6, learned from r²SCAN without spin), with D3(BJ) added, from many docked starts at a few sites of each kind and from the lowest poses, by climbing from half-made bonds and by driving them. A second search with a learned potential proposed further paths. DFT followed the likeliest paths of the likeliest sorts, going by their tops and by how firmly their products are held. A product is its own path's, and a lower one may lie at another site. A saddle has a negative curvature in DFT, and was followed down on both sides. No barrier was searched for between the gas, the bound state and a path's own start, unless its outcome or doubts say so. A lower path, or another reaction altogether, may exist.", "warnings": "The optimiser's points go through the program's interface for dynamics, which can warn of a trajectory's energy whenever the search jumps to an unrelated structure. A real change of electronic state at a given structure shows against its single point, and is then listed as a doubt.", "states": "All of these are r²SCAN+rVV10's, unless a key names another method. An atom's number is its place in the cell, and a bonded neighbour is any atom within about 1.3 times the sum of the covalent radii, which at a saddle can be a mere contact. Energies count from the surface before the step, with any arriving gas far away. An imaginary wavenumber is from DFT's curvature along a direction that the optimiser's model gave, so its size is a lower limit. A slab's gap and edges are those of the whole thin slab at its k-points, surface states and underside included, so they aren't the material's own. Where a molecule has no bound empty level, its LUMO is a state of its box. The dipole is the whole cell's, and is positive where its positive end is on top. Lists of vibrations hold the other atoms still, and so can give a smaller imaginary one. Positions are those of the molecule and the atoms that hold it, with the vacuum along +z."}, "known_errors": ["This method's transition states missed our check against measurements: r²SCAN+rVV10 put 18 of 19, mostly of small molecules on silicon and metals, lower against the gas than experiments do, and was off by 0.38 eV on average (76% of their mean size, or 3.7 decades in a rate at 250 °C), and rev-vdW-DF2 by 0.30 eV (59%). A second check judged r²SCAN+rVV10's mean errors by pass marks that we fixed beforehand. Its measurements are mostly of small molecules, and its desorptions mostly of weakly bound ones, near 200 K. The 55 free-energy barriers to desorption from metals were 22% off, mostly too high, which passes, but is no better than guessing one value for all (rev-vdW-DF2 was 30% off, mostly too low, and misses). Without Au and Ag r²SCAN+rVV10's error is 32%, which would miss. The 31 on bare oxides and graphite were 18% off, which passes (rev-vdW-DF2 was 29% off, and misses). The 20 prefactors of desorption were 1.5 decades off, mostly too high, which only just passes, but is no better than guessing one value for all. The 16 free-energy barriers to a first reaction on metals were 26% off, mostly too low, which misses (rev-vdW-DF2 was 26% off, mostly too low, and misses). The 14 free-energy barriers to a layer's decomposition on metals were 51% off, mostly too high, which misses, and is no better than guessing one value for all (rev-vdW-DF2 was 50% off, and misses). The worst was four times too high, in a perfect layer that left its fragments no free site, and 3 more layers gave no value. The 10 chances that a precursor reacts at a collision were 4.2 decades off, too high in 8, which misses, and is no better than guessing one value for all (rev-vdW-DF2 was 4.0 decades off, too high in 8, and misses). About half of those references are our estimates from the dose that saturates a face, whereas the calculation is for its best site. The 12 chances that H₂ or CH₄ reacts at a collision with a metal were 1.6 decades off, too high in 12, which passes (rev-vdW-DF2 was 1.0 decades off, too high in 10, and passes). The 43 full layers' densities were 27% off, which misses. On metals the outcome was right for 42 of 43 molecules that react on heating, and 18 of 27 that leave whole, which misses. Another 5 of its slowest cases hadn't ended. No rate was checked for a precursor of Mo, Ru or Hf, on a native oxide, or for any precursor on a layer.", "In r²SCAN+rVV10, 39 bound states moved by 0.02 eV on average (1% of the binding), and by 0.2 eV at most. The tops of 34 fastest reactions moved by 0.11 eV (11% of the barrier): four were lower by 0.1 to 0.5 eV, and three were higher, the worst by 0.8 and 1.2 eV. Once a slower reaction's top fell by 0.5 eV, which made it the fastest. Both searches share their potentials and their rules for sites, so they can miss the same path.", "Outside the rates, energies are electronic ones, extrapolated to no smearing, with no zero-point, thermal or entropy terms and no spin–orbit coupling. They hold for this slab and coverage, and the slab's size wasn't varied for this case.", "The face is one ideal slab, without steps, defects or impurities other than any that its description names, and it carries one such molecule in each cell.", "These are calculated steps on ideal slabs, and no forecast of whether or where a film grows, even where the methods agree. A rule that we built on such steps called 22 of 50 published cases of selective deposition rightly (44%), where always saying “no selectivity” gets 25.", "The Al₂O₃ slab isn't in its lowest form. The values here count from the slab as it was prepared, unless they say otherwise."], "doubts": ["This is one patch of 1.1 nm² of one glass, whose sites differ from each other and from other patches'."], "binding": {"value": {"quantity": "adsorption energy, which is negative where it binds. With its sign turned it's the barrier to desorption, if none lies in the way of adsorption", "eV": {"r²SCAN+rVV10": -1.09, "HSE06-D3(BJ)": -1.24, "optB88-vdW": -1.25, "rev-vdW-DF2": -0.95, "ωB97M-V": -1.15}, "agreement": "The slab's 5 methods with dispersion agree on the sign, and span 0.30 eV, or 28% of r²SCAN+rVV10's value."}, "relaxed_poses_above_the_lowest_in_r²SCAN+rVV10_eV": "0.00, 0.07, 0.12, 0.14, 0.14, 0.14, 0.15. These are the relaxations' own energies, before any search for a lower magnetic state.", "held_by": "1 hydrogen bond between its N and the face's H", "shortest_distances_Å": {"its N to the face's H": 1.92}, "states": {"the surface alone": {"bonded_neighbours_Å": {"Al89": "O90 1.82, O81 1.85, O71 1.85, O56 1.88, O78 1.93", "H101": "O100 0.96"}, "bader_charges_e": {"Al89": 2.59, "H101": 0.61}, "gap_eV": {"r²SCAN+rVV10": 4.59, "HSE06-D3(BJ)": 5.68}, "band_edges_from_the_vacuum_eV": {"r²SCAN+rVV10": {"highest_filled": -6.72, "lowest_empty": -2.14}, "HSE06-D3(BJ)": {"highest_filled": -7.6, "lowest_empty": -1.92}}, "dipole_e_Å": -0.24}, "the free molecule": {"bonded_neighbours_Å": {"Si112": "N129 1.73, C117 1.87, C121 1.87, C113 1.87", "H116": "C113 1.09", "N129": "H139 1.01, Si112 1.73, Si126 1.73"}, "bader_charges_e": {"Si112": 3.02, "H116": 0.0, "N129": -1.99}, "homo_lumo_gap_eV": {"r²SCAN+rVV10": 5.46, "HSE06-D3(BJ)": 5.78}}, "the bound molecule": {"bonded_neighbours_Å": {"Al89": "O90 1.82, O71 1.85, O81 1.86, O56 1.90, O78 1.93", "H101": "O100 0.99", "Si112": "N129 1.75, C121 1.86, C113 1.87, C117 1.87", "H116": "C113 1.09", "N129": "H139 1.02, Si112 1.75, Si126 1.76"}, "bader_charges_e": {"Al89": 2.59, "H101": 0.64, "Si112": 3.01, "H116": 0.01, "N129": -1.97, "sum over the atoms from the gas": 0.04}, "gap_eV": {"r²SCAN+rVV10": 4.34, "HSE06-D3(BJ)": 5.18}, "dipole_e_Å": -0.09}}, "vibrations": {"method": "r²SCAN+rVV10, harmonic, with imaginary wavenumbers written as negative", "moving_atoms": "C6H20NSi2", "zero_point_energy_less_the_reactants_eV": 0.07, "wavenumbers_per_cm": [3480, 3165, 3118, 3111, 3110, 3103, 3102, 3100, 3094, 3092, 3089, 3088, 3088, 3085, 3022, 3018, 3015, 3012, 3005, 3000, 1477, 1466, 1463, 1457, 1453, 1452, 1448, 1445, 1443, 1441, 1437, 1432, 1281, 1275, 1269, 1268, 1265, 1249, 1166, 1077, 895, 880, 876, 865, 848, 841, 828, 821, 784, 762, 752, 744, 705, 695, 686, 684, 678, 667, 657, 620, 581, 508, 345, 334, 262, 257, 255, 246, 225, 221, 212, 206, 196, 192, 181, 177, 172, 158, 124, 107, 96, 82, 70, 60, 48, 39, 23]}, "positions_Å": "O56 8.61 5.93 13.51; O71 8.87 6.74 15.93; O78 6.49 7.15 14.81; O81 6.04 4.71 14.91; Al89 7.64 5.63 15.12; O90 8.65 4.13 15.33; O100 7.60 1.57 16.42; H101 6.86 1.87 16.99; Si112 6.19 3.78 19.08; C113 6.97 5.14 18.07; H114 6.22 5.62 17.43; H115 7.39 5.92 18.71; H116 7.79 4.74 17.46; C117 4.99 4.60 20.26; H118 4.12 5.00 19.72; H119 5.48 5.45 20.75; H120 4.62 3.93 21.04; C121 7.51 2.84 20.01; H122 8.29 2.50 19.33; H123 7.10 1.97 20.53; H124 7.97 3.48 20.77; C125 5.50 -0.29 18.27; Si126 4.45 1.25 18.44; C127 3.90 1.33 20.23; C128 2.94 1.19 17.36; N129 5.41 2.65 17.98; H130 5.76 -0.56 17.25; H131 4.97 -1.16 18.69; H132 6.44 -0.17 18.82; H133 4.73 1.41 20.93; H134 3.22 2.16 20.41; H135 3.36 0.41 20.46; H136 2.46 0.21 17.43; H137 3.18 1.37 16.31; H138 2.20 1.94 17.65; H139 5.02 3.11 17.16"}, "run_times": ["placing of the adsorbate's starts, by geometry alone: 4 s on 4 vCPUs (AMD EPYC).", "relaxations with a learned potential, and not DFT, 2 runs (139 atoms): 1 to 66 s each on one shared H100.", "anneals by molecular dynamics, and relaxations with a learned potential, and not DFT, 5 runs (123 to 139 atoms): 26 to 64 s each on one shared H100.", "search for poses with the learned potential PET-MAD-S 1.6.0 and D3 (139 atoms): 1,629 s on 16 vCPUs (AMD EPYC).", "r²SCAN+rVV10 relaxation, with the learned potential PET-MAD choosing the steps, 20 runs (111 to 139 atoms): 40 to 125 s each on 16 vCPUs (AMD EPYC, Intel Xeon).", "r²SCAN+rVV10 single point, with a search for lower electronic states, 31 runs (111 to 139 atoms): 42 to 90 s each on 16 vCPUs (AMD EPYC).", "r²SCAN+rVV10 relaxation of a molecule in the DFT code, with the learned potential PET-MAD choosing the steps, 3 runs (3 to 28 atoms): 24 to 66 s each on 8 vCPUs (AMD EPYC).", "r²SCAN+rVV10 single point of a molecule in the DFT code, with a search for lower electronic states, 3 runs (3 to 28 atoms): 19 to 62 s each on 8 vCPUs (AMD EPYC).", "search for the step's paths with the learned potential PET-MAD and D3(BJ), 4 runs (139 atoms): 3,942 to 9,186 s each on 16 vCPUs (AMD EPYC, Intel Xeon).", "first guesses at the step's saddles with the learned potential PET-MAD and D3(BJ), 4 runs (139 atoms): 406 to 967 s each on 16 vCPUs (AMD EPYC).", "searches for saddles and their ends with a learned potential, and not DFT, 12 runs (139 atoms): 29 to 664 s each on one shared H100.", "turning groups about their bonds, with no energies, 4 runs: 3 to 4 s each on 4 vCPUs (AMD EPYC).", "checks of the proposed structures with the learned potential PET-MAD and D3(BJ), 4 runs (139 atoms): 262 to 931 s each on 8 vCPUs (AMD EPYC).", "r²SCAN+rVV10 search for saddles and their ends in the DFT code, with the learned potential PET-MAD choosing the steps, 6 runs (139 atoms): 362 to 1,863 s each on 16 vCPUs (AMD EPYC).", "rev-vdW-DF2 single point of a molecule in the DFT code, with a search for lower electronic states, 3 runs (3 to 28 atoms): 20 to 39 s each on 8 vCPUs (AMD EPYC).", "optB88-vdW single point of a molecule in the DFT code, with a search for lower electronic states, 3 runs (3 to 28 atoms): 18 to 39 s each on 8 vCPUs (AMD EPYC).", "HSE06-D3(BJ) single point of a molecule in the DFT code, with a search for lower electronic states (28 atoms): 11 s on one H200.", "ωB97M-V single point of a molecule in the DFT code, with a search for lower electronic states (28 atoms): 21 s on one H200.", "HSE06-D3(BJ) single point of a molecule in the DFT code, with a search for lower electronic states, 2 runs (3 to 16 atoms): 18 to 48 s each on 8 vCPUs (AMD EPYC).", "ωB97M-V single point of a molecule in the DFT code, with a search for lower electronic states, 2 runs (3 to 16 atoms): 38 to 125 s each on 8 vCPUs (AMD EPYC).", "rev-vdW-DF2 single point, with a search for lower electronic states, 3 runs (111 to 139 atoms): 35 to 86 s each on 16 vCPUs (AMD EPYC).", "optB88-vdW single point, with a search for lower electronic states, 3 runs (111 to 139 atoms): 47 to 61 s each on 16 vCPUs (AMD EPYC).", "HSE06-D3(BJ) single point, with a search for lower electronic states, 2 runs (111 to 139 atoms): 17 to 19 s each on one H200.", "ωB97M-V single point, with a search for lower electronic states, 3 runs (111 to 139 atoms): 25 to 26 s each on one H200.", "rev-vdW-DF2 single points on 5 structures in the DFT code, with a search for lower electronic states, 2 runs (139 atoms): 241 to 262 s each on 16 vCPUs (AMD EPYC).", "optB88-vdW single points on 5 structures in the DFT code, with a search for lower electronic states, 2 runs (139 atoms): 236 to 286 s each on 16 vCPUs (AMD EPYC).", "HSE06-D3(BJ) single points on 5 structures in the DFT code, with a search for lower electronic states, 2 runs (139 atoms): 69 to 72 s each on one H200.", "ωB97M-V single points on 5 structures in the DFT code, with a search for lower electronic states, 2 runs (139 atoms): 113 s each on one H200.", "rev-vdW-DF2 single points on 3 structures in the DFT code, with a search for lower electronic states, 2 runs (139 atoms): 174 to 184 s each on 16 vCPUs (AMD EPYC, Intel Xeon).", "optB88-vdW single points on 3 structures in the DFT code, with a search for lower electronic states, 2 runs (139 atoms): 145 to 212 s each on 16 vCPUs (AMD EPYC, Intel Xeon).", "HSE06-D3(BJ) single points on 3 structures in the DFT code, with a search for lower electronic states (139 atoms): 38 s on one H100.", "ωB97M-V single points on 3 structures in the DFT code, with a search for lower electronic states, 2 runs (139 atoms): 69 to 79 s each on one H200.", "HSE06-D3(BJ) single point, with a search for lower electronic states (139 atoms): 15 s on one H100.", "HSE06-D3(BJ) single points on 3 structures in the DFT code, with a search for lower electronic states (139 atoms): 38 s on one H200.", "r²SCAN+rVV10 force constants by finite differences in the DFT code, 16 runs (111 to 139 atoms): 118 to 863 s each on 16 vCPUs (AMD EPYC).", "r²SCAN+rVV10 force constants by finite differences in the DFT code, 2 runs (16 to 28 atoms): 471 to 1,440 s each on 8 vCPUs (AMD EPYC)."]}